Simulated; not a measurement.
{"formula": "Zn8TeSe7", "space_group": "F-43m", "property": "band gap's change with temperature", "method": {"name": "the non-adiabatic theory of Allen, Heine and Cardona, with r²SCAN's electrons and harmonic phonons from displaced atoms in a supercell, and a learned potential's thermal expansion", "program": "VASP 6.6.1, with our DFT code for the Born charges, the electronic permittivity and the expansion's effect on the gap; UPET 0.3.1 for the learned potentials; phonopy 4.13.0 to test the phonons; and our own scripts for the force constants, the longest polar waves, Fröhlich's estimate and the expansion", "known_error": "In our tests on tetrahedral group IV, III–V and II–VI semiconductors, 12 slopes near 300 K were typically 12% off measurement, mostly too gentle, and 15 zero-point shifts 40% off (most against the values in Miglio et al., arXiv:2011.12765), mostly too large in size, but other crystals may err far more: in LiH the method missed nearly all of the gap's measured fall from 0 to 300 K."}, "notes": ["Each shift, and each change of the cell, is from the static crystal, whose atoms are at rest. A band edge's shift is positive upward in energy. The edges' wave vectors are the ground state's, and a real or warm crystal may order its valleys otherwise. Excitons, spin–orbit coupling and the phonons' anharmonicity are left out.", "The thermal expansion is by the quasi-harmonic approximation to first order, in the learned potential PET-OMAD, on a structure that the potential relaxed and DFT didn't. Its strains are put on the cell that is given, and DFT gives their effect on the gap.", "Such potentials' expansions are typically 10 to 20% off measurement, and sometimes far more.", "The phonons were calculated in one supercell, of 64 atoms and with one wave vector for its electrons, and interpolated to a mesh of 10×10×10, with a correction for longer polar waves.", "The interpolation has the atoms' dipoles but not their quadrupoles, which overstates the piezoelectric coupling to sound, and can steepen the gap's fall by a few hundredths of a meV/K.", "With Te, spin–orbit coupling can change an edge and its shift.", "Fröhlich's binding, αħω, is what the field of the polar phonons alone would give a carrier at its band edge, and is only for comparison. Its mass is the square of the mean of √m over directions and over the edge's bands, a polar phonon's energy from the edge.", "The gap at 300 K is the ground state's gap without spin–orbit coupling plus the shift, so it has that gap's error.", "The remaining notes are on the crystal's structure and ground state.", "The gap in r²SCAN is typically 20 to 30% too narrow, by our tests.", "With spin–orbit coupling a gap in r²SCAN is usually too narrow, so it needn't be nearer the real one than the gap without."], "values": {"slope_at_300_K_meV_per_K": -0.39, "zero_point_shift_meV": -75, "shift_at_300_K_meV": -157, "change_from_0_to_300_K_meV": -82, "band_gap_at_300_K_in_r²SCAN_eV": 1.45, "by_vibrations_at_a_fixed_lattice": {"slope_at_300_K_meV_per_K": -0.31, "zero_point_shift_meV": -60, "shift_at_300_K_meV": -130}, "by_thermal_expansion": {"slope_at_300_K_meV_per_K": -0.08, "zero_point_shift_meV": -15, "shift_at_300_K_meV": -28}, "valence_edge_at_a_fixed_lattice": {"slope_at_300_K_meV_per_K": 0.17, "zero_point_shift_meV": 35, "shift_at_300_K_meV": 72}, "conduction_edge_at_a_fixed_lattice": {"slope_at_300_K_meV_per_K": -0.14, "zero_point_shift_meV": -25, "shift_at_300_K_meV": -57}, "frohlich_coupling": {"hole": 0.81, "electron": 0.37}, "frohlich_binding_meV": {"hole": 24, "electron": 11}, "frohlich_mass_m_e": {"hole": 0.6, "electron": 0.13}, "mean_electronic_permittivity": 6.6, "mean_static_permittivity": 9.8, "mean_polar_phonon_meV": 30, "mean_phonon_meV": 18, "rms_displacement_along_one_axis_pm": {"Zn": {"0 K": 4.9, "300 K": 11.2}, "Se": {"0 K": 4.2, "300 K": 9.5}, "Te": {"0 K": 3.8, "300 K": 9.6}}, "volume_change_in_a_learned_potential_percent": {"0 K": 0.41, "300 K": 0.78}}, "structure": {"cell": {"a": 11.449}, "sites": [["Zn", "16e", 0.1299, 0.1299, 0.1299], ["Zn", "16e", 0.6247, 0.6247, 0.6247], ["Te", "4a", 0, 0, 0], ["Se", "4b", 0.5, 0.5, 0.5], ["Se", "24g", 0.5005, 0.25, 0.25]], "relaxed_in": "r²SCAN", "starting_structure": "an ordered model of a disordered alloy, made by putting other elements into a structure from the Materials Project or the Crystallography Open Database and relaxing it with the learned potential PET-OMat"}, "ground_state": {"method": "r²SCAN", "program": "our DFT code", "energy_above_hull_meV_per_atom": 13, "band_gap_eV": 1.6, "band_gap_with_spin_orbit_eV": 1.44, "magnetic_order": "none"}, "notes_on_the_results": {"notes": ["A second learned potential, PET-MAD, gives its own expansion, likewise of a structure that it relaxed, which moves the gap by −16 meV at 0 K and −35 meV at 300 K, with a slope of −0.100 meV/K.", "Halving that mesh moves the shifts at 0 and 300 K by 18 and 12 meV, and the slope by 0.03 meV/K.", "In VASP's runs for the vibrations, the gap between the wave vectors of the ground state's edges is 1.60 eV before any shift."]}, "run_times": {"this_property": ["Our DFT code, r²SCAN single point, 8 runs (16 atoms): from 15 s (4×4×4 k-mesh) to 22 s (5×5×5 k-mesh) on 4 vCPUs (AMD EPYC), summing to 2.7 min.", "Our DFT code, r²SCAN DFPT permittivity and Born charges with their ground state (16 atoms, 4×4×4 k-mesh, 4×4×4 k-mesh for the density and further k-points of its own for the field's response): 33 s on 16 vCPUs (AMD EPYC).", "The learned potential PET-OMAD, relaxation, and quasi-harmonic phonons in supercells (16-atom unit cell): 69 s on 4 vCPUs (AMD EPYC).", "Our DFT code, r²SCAN single point with band energies, 7 runs (16 atoms, 3×3×3 k-mesh, bands at 8 k-points): 16 to 18 s each on 4 vCPUs (AMD EPYC), summing to 1.9 min.", "The learned potential PET-MAD, relaxation, and quasi-harmonic phonons in supercells (16-atom unit cell): 71 s on 4 vCPUs (AMD EPYC)."]}}